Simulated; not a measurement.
{"formula": "Y2Cr2Si2C", "space_group": "C2/m", "property": "relaxed structure and formation energy", "method": {"name": "r²SCAN", "program": "dft", "known_error": "On magnetic metals in our tests, it missed measured formation enthalpies by 0.08 eV per atom and volumes by 2% on average. Its competing phases and elements may have used any of our builds. Put on one zero, their energies agreed within 0.13 meV per atom in nine of ten, but about one magnetic run in fifty ended in another state."}, "notes": ["A learned potential took the relaxation's first steps, and DFT finished it. No distortion of lower symmetry was looked for, except any that an order of spins or orbitals brings, so the crystal may be unstable against one.", "The hull is built from a list of measured and predicted phases of these elements, in the same method. Most of those were relaxed by a learned potential and then loosely by DFT, which in a few left the potential's cell as it was.", "In our tests the cohesive energies of 22 transition metals missed by 0.4 eV per atom on average, and a compound carries its elements' errors in proportion.", "The states at the Fermi level are averaged over about 0.1 eV.", "Our list of phases has no other structure of this formula, so none was compared.", "r²SCAN puts the magnetic metals Cr, Fe and Co too low in energy beside many of their compounds, so one that has been made can seem unstable, most of all where that element is among its competing phases. In our tests, the formation energies of CoSb, Co₂P, Zr₂Co, HfCo₂, FeGe, FeSi and Cr₃Si lay about 0.1 to 0.2 eV per atom above measured ones, but those of Pt's alloys with Cr or Fe (CrPt₃, FePt, FePt₃ and Fe₃Pt) lay about as far below.", "r²SCAN can give a metal moments that are too large, or that the real one lacks, and can choose the wrong order."], "structure": {"cell": {"a": 10.726, "b": 3.901, "c": 6.968, "beta": 126.7}, "sites": [["Y", "4i", 0.4315, 0, 0.7061], ["Cr", "4i", 0.2038, 0, 0.0814], ["Si", "4i", 0.1394, 0, 0.6763], ["C", "2a", 0, 0, 0]], "relaxed_in": "r²SCAN", "before_relaxation": {"source": "a calculated one from the Open Quantum Materials Database", "space_group": "C2/m", "cell": {"a": 10.584, "b": 3.733, "c": 6.975, "beta": 125.56}, "sites": [["Y", "4i", 0.4281, 0, 0.7061], ["Cr", "4i", 0.2045, 0, 0.074], ["Si", "4i", 0.1403, 0, 0.678], ["C", "2a", 0, 0, 0]]}}, "values": {"formation_energy_eV_per_atom": -0.595, "energy_above_hull_meV_per_atom": 0, "cohesive_energy_eV_per_atom": 5.19, "band_gap_eV": 0.0, "states_at_fermi_level_per_eV_per_atom": 0.34, "unenhanced_sommerfeld_coefficient_mJ_per_K2_per_mol_of_atoms": 0.81, "density_g_per_cm3": 4.97, "volume_Å3_per_atom": 16.7, "magnetic_order": "antiferromagnetic", "kind_of_order_is_decided_in_this_method": true, "net_moment_μB_per_formula_unit": 0.0, "dimensions_of_bonding": 3, "is_polar": false, "nearest_neighbours_Å": {"Cr–C": 1.9, "Cr–Si": 2.47, "Y–C": 2.6}, "neighbours": {"Y": "2 C at 2.60 Å (97° apart), 5 Si (3 at 3.01 and 2 at 3.06 Å), 5 Cr (2 at 3.17, 1 at 3.25 and 2 at 3.27 Å) and 1 Y at 3.43 Å", "Cr": "1 C at 1.90 Å, 3 Si at 2.47 Å, 2 Cr at 2.72 Å and 5 Y (2 at 3.17, 1 at 3.25 and 2 at 3.27 Å)", "Si": "3 Cr at 2.47 Å, 1 Si at 2.49 Å and 5 Y (3 at 3.01 and 2 at 3.06 Å)", "C": "2 Cr at 1.90 Å (180° apart) and 4 Y at 2.60 Å [CCr₂Y₄ octahedron, angles 83 to 97°]"}, "lowest_mixture_of_other_formulas": [{"formula": "YCr2Si2", "space_group": "I4/mmm", "share_of_atoms": 0.476, "formation_energy_eV_per_atom": -0.567, "structure_is_from": "the Materials Project"}, {"formula": "Y2Cr2C3", "space_group": "C2/m", "share_of_atoms": 0.333, "formation_energy_eV_per_atom": -0.346, "structure_is_from": "the Materials Project"}, {"formula": "YSi", "space_group": "Cmcm", "share_of_atoms": 0.191, "formation_energy_eV_per_atom": -0.9, "structure_is_from": "the Materials Project"}], "energy_above_that_mixture_meV_per_atom": -38}, "notes_on_the_results": {"notes": ["The formation energy is relative to hcp Y (ferromagnetic in r²SCAN, unlike the real metal; the moments lower that metal by about 40 meV per Y atom), antiferromagnetic bcc Cr, diamond Si and graphite.", "The relaxed crystal is itself among the listed phases, one from Alexandria."]}, "run_times": {"relaxation_and_ground_state": ["The learned potential PET-OMat, first guess at the structure, which DFT may not use (7 atoms): 10 s on 4 vCPUs (Intel Xeon).", "r²SCAN single point, 18 runs (7 atoms): from 7 s (288 k-points, light settings) to 21 s (288 k-points, spin-polarised, light settings) on 4 vCPUs (AMD EPYC), summing to 4.0 min.", "r²SCAN single point, 20 runs (spin-polarised): from 7 s to 20 s (both of those: 14 atoms, 144 k-points, light settings) on 16 vCPUs (AMD EPYC), summing to 4.2 min.", "r²SCAN relaxation, 7 runs: from 10 s (7 atoms, 360 k-points, 6 steps) to 24 s (14 atoms, 150 k-points, spin-polarised, 7 steps) on 16 vCPUs, summing to 2.1 min.", "r²SCAN single point with band energies (14 atoms, 432 k-points, bands at 264 k-points, spin-polarised): 35 s on 16 vCPUs (AMD EPYC).", "Together these used 2.1 vCPU-hours."]}}